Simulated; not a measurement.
{"formula": "Fe5Ni", "space_group": "Cmmm", "property": "magnetic ground state among collinear orders", "method": {"name": "r²SCAN", "program": "dft", "known_error": "On metals of V to Ni other than oxides and halides in our tests, it told rightly whether a magnet has a net moment or is an antiferromagnet in 82 of 96, made strong magnets' net moments 14% too large on average, and gave moments to 13 of 22 that have no magnetic order. Its competing phases and elements may have used one too. Put on one zero, their energies agreed within 0.13 meV per atom in nine of ten, but about one magnetic run in fifty ended in another state."}, "notes": ["The moments are spins alone, and a site's is that within a sphere whose radius is about 0.4 of its atom's shortest bond.", "A label such as Fe1 counts that element's sites, in the structure's order.", "Moments that are too large can reverse the polarisation's sign, as they do in iron.", "r²SCAN puts the magnetic metals Cr, Fe and Co too low in energy beside many of their compounds, so one that has been made can seem unstable, most of all where that element is among its competing phases.", "In our tests r²SCAN made most magnetic metals' net moments too large, a few by over half. A weak moment can be several times too large, and even a large one may not be real."], "caution": "Some of these results are doubtful; see the notes after them.", "structure": {"cell": {"a": 2.873, "b": 12.098, "c": 4.013}, "sites": [["Fe", "2a", 0, 0, 0], ["Fe", "4i", 0, 0.3334, 0], ["Fe", "4j", 0, 0.1662, 0.5], ["Ni", "2c", 0.5, 0, 0.5]], "relaxed_in": "r²SCAN", "starting_structure": "a calculated one from the Alexandria database"}, "values": {"magnetic_order": "ferromagnetic", "kind_of_order_is_decided_in_this_method": true, "net_moment_μB_per_formula_unit": 14.61, "magnetisation_T": 2.44, "site_moments_μB": {"Fe1": 3.03, "Fe2": 2.73, "Fe3": 2.9, "Ni": 1.03}, "spin_polarisation_at_fermi_level_percent": -48, "list_of_orders": [{"order": "parallel spins", "energy_meV_per_magnetic_atom": 0}, {"order": "spins opposed in none of the Fe2–Fe3 pairs at 2.47 Å, half of the Fe1–Fe2 pairs at 2.48 Å and none of the Fe2–Fe2 pairs at 2.48 Å", "energy_meV_per_magnetic_atom": 109}, {"order": "spins opposed in none of the Fe2–Fe3 pairs at 2.47 Å, none of the Fe1–Fe2 pairs at 2.48 Å and all of the Fe2–Fe2 pairs at 2.48 Å", "energy_meV_per_magnetic_atom": 152}, {"order": "spins opposed in all of the Fe2–Fe3 pairs at 2.47 Å, none of the Fe1–Fe2 pairs at 2.48 Å and none of the Fe2–Fe2 pairs at 2.48 Å", "energy_meV_per_magnetic_atom": 329}]}, "ground_state": {"method": "r²SCAN", "program": "dft", "energy_above_hull_meV_per_atom": 8}, "notes_on_the_results": {"notes": ["By their coarse meshes of k-points, the list's energies can be several meV off.", "The polarisation is averaged over about 0.1 eV, and is negative since it favours the minority spin.", "This is the lowest state found from 28 collinear starts. The list's distances and energies, per Fe or Ni atom, are from rougher runs with fewer k-points, on the structure relaxed from parallel spins. With the two compared states relaxed and with the full k-points, the best other state lies 101 meV per Fe or Ni atom higher. The list leaves out further states, from +176 up."]}}